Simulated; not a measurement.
{"formula": "NdFeSi2", "space_group": "Cmcm", "property": "magnetic ground state among collinear orders", "method": {"name": "r²SCAN", "program": "our DFT code", "known_error": "On metals of V to Ni other than oxides and halides in our tests, it told rightly whether a magnet has a net moment or is an antiferromagnet in 82 of 96, made strong magnets' net moments 14% too large on average, and gave moments to 13 of 22 that have no magnetic order. Its competing phases and elements may have used one too. Put on one zero, their energies agreed within 0.13 meV per atom in nine of ten, but about one magnetic run in fifty ended in another state."}, "notes": ["The moments are spins alone, and a site's is that within a sphere whose radius is about 0.4 of its atom's shortest bond.", "A real form can lie above another if it is made at high pressure or temperature. DFT can also misrank two forms, as r²SCAN puts rutile above anatase, and hcp Co above bcc.", "Nd is calculated as trivalent, with its 4f electrons held in the core, so their moment and levels are left out. Its PAW file is pslibrary's, regenerated with an added f projector that was set by agreement with VASP.", "r²SCAN puts the magnetic metals Cr, Fe and Co too low in energy beside many of their compounds, so one that has been made can seem unstable, most of all where that element is among its competing phases.", "r²SCAN can give a metal moments that are too large, or that the real one lacks, and can choose the wrong order."], "caution": "Some of these results are doubtful; see the notes after them.", "structure": {"cell": {"a": 4.12, "b": 17.057, "c": 4.04}, "sites": [["Nd", "4c", 0, 0.1042, 0.25], ["Fe", "4c", 0, 0.7495, 0.25], ["Si", "4c", 0, 0.318, 0.25], ["Si", "4c", 0, 0.4633, 0.25]], "relaxed_in": "r²SCAN", "starting_structure": "a measured one from the Crystallography Open Database"}, "values": {"magnetic_order_without_4f_moments": "antiferromagnetic", "kind_of_order_is_decided_in_this_method": true, "net_moment_without_4f_moments_μB_per_formula_unit": 0.0, "site_moments_without_4f_moments_μB": {"Fe": [2.22, -2.22]}, "list_of_orders": [{"order": "the ground state's order (spins opposed in half of the Fe–Fe pairs at 2.88 Å, all at 4.04 Å, all at 4.12 Å and half at 8.75 Å)", "energy_meV_per_magnetic_atom": -50}, {"order": "spins opposed in all of the Fe–Fe pairs at 2.88 Å, none at 4.04 Å, none at 4.12 Å and all at 8.75 Å", "energy_meV_per_magnetic_atom": -4.9}, {"order": "parallel spins", "energy_meV_per_magnetic_atom": 0}, {"order": "spins opposed in none of the Fe–Fe pairs at 2.88 Å, none at 4.04 Å, none at 4.12 Å and all at 8.75 Å", "energy_meV_per_magnetic_atom": 1.1}]}, "ground_state": {"method": "r²SCAN", "program": "our DFT code", "energy_above_hull_meV_per_atom": 6}, "repeats": [{"of": "relaxation and ground state", "report": ["VASP relaxed NdFeSi₂ again in r²SCAN, from our DFT code's structure but with its own starting spins, with VASP's own PAW files and energies of the elements. Our DFT code's values are in brackets.", "It has space group Cmcm, with a = 4.084 Å (4.120 Å), b = 17.427 Å (17.057 Å), c = 4.012 Å (4.040 Å), and no atom shifted by more than 0.111 Å within the cell.", "Formation energy: −0.589 eV per atom (−0.589).", "Volume: 17.84 Å³ per atom (17.74).", "Gap: 0.00 eV (0.00).", "Net moment: 0.00 μB per formula unit (0.00).", "Largest site moment: 2.66 μB (2.22).", "Magnetism: undecided, since the lowest states are too close to rank with confidence. One has a net moment of 2.6 μB per formula unit, and the results here are for another, which is antiferromagnetic, with no net moment. Spins are parallel out to 8.59 Å, and opposed in all of the Fe–Fe pairs at 8.93 Å and in all at 8.95 Å. The spins form alternating (010) layers, 8.7 Å apart. The moments within atomic spheres, whose radii are about 0.4 of each atom's shortest bond and so grow with it, are Fe ±2.66, Si1 ±0.06 μB. Nd's 4f moment is left out, since its 4f electrons are held in the core.", "This is the lowest state found from ten collinear starts. On the structure relaxed from parallel spins, rougher runs with fewer k-points give the states these energies in meV per Fe, by the share of Fe–Fe pairs that are opposed: parallel, 0; this order (none at 2.87 Å and all at 8.93 Å), +0.6; half at 2.87 Å and half at 8.93 Å, +53; 1/4 at 2.87 Å and 1/4 at 8.93 Å, +85; all at 2.87 Å and all at 8.93 Å, +131. With each relaxed and with the full k-points, this state lies 5.5 meV per Fe below parallel spins. The list leaves out further states, from +124 up.", "VASP holds the 4f electrons of Nd in the core too. The f projector that our DFT code uses there was set by agreement with VASP, so this repeat isn't wholly independent."], "run_times": {"this_calculation": ["VASP, r²SCAN single point, 6 runs (8 atoms, light settings): from 2.2 min (280 k-points) to 11 min (288 k-points, spin-polarised) on 4 vCPUs, summing to 31 min.", "VASP, r²SCAN single point, 10 runs (spin-polarised): from 3.7 min (8 atoms, 360 k-points) to 83 min (16 atoms, 196 k-points) on 16 vCPUs, summing to 4.5 h.", "The learned potential PET-OMat, finite-difference Hessian to precondition DFT's relaxation, 4 runs: from 9 s (8 atoms) to 10 s (16 atoms) on 4 vCPUs, summing to 37 s.", "VASP, r²SCAN relaxation, 3 runs: from 7.2 min (8 atoms, 144 k-points, 6 steps) to 45 min (16 atoms, 72 k-points, spin-polarised, 4 steps) on 16 vCPUs, summing to 60 min.", "VASP, r²SCAN relaxation (16 atoms, 72 k-points, spin-polarised, 4 steps): 17 min on 32 vCPUs (Intel Xeon).", "VASP, r²SCAN single point with band energies (16 atoms, 180 k-points, bands at 108 k-points, spin-polarised): 52 min on 16 vCPUs (AMD EPYC).", "Together these used 113 vCPU-hours."]}}], "notes_on_the_results": {"notes": ["By their coarse meshes of k-points, the list's energies can be several meV off.", "The crystal lies 6 meV per atom above another structure of this formula, one built by analogy with a form of SmFeSi₂, in space group P2_1/m.", "Spins are opposed in half of the Fe–Fe pairs at 2.88 Å and in all at 4.04 Å. The spins form alternating (111) layers, 2.8 Å apart.", "This is the lowest state found from 21 collinear starts. The list's distances and energies, per Fe, are from rougher runs with fewer k-points, on one structure close to the final one. With the two compared states relaxed and with the full k-points, this state lies 4.0 meV per Fe below parallel spins. The list leaves out further states, from +12.1 up.", "In its magnetic order, a distortion strains the crystal by up to 0.9%, which is averaged out in the structure that is given."]}}